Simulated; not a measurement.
{"reaction": "InCl2(NHiPr) → InCl2 + NHiPr", "what": "Loss of NHiPr from dichloro(isopropylamido)indium as a radical, in the gas", "ligands": {"NHiPr": "isopropylamido"}, "about": "Each species is calculated as one uncharged molecule in vacuum, in its lowest form found, whatever its form in a real solid, liquid or vapour. Molecules are chosen to fill series, and some have never been made.", "series": ["Loss of NHiPr from MCl2(NHiPr) as a radical, in the gas", "Loss of X from InCl2X as a radical, in the gas"], "method": {"program": "Our DFT code, in Gaussian basis sets, with all electrons and scalar relativity (X2C).", "structures": "Shapes, conformers and spins were searched with the learned potential OrbMol-v2. The lowest few of each spin were then relaxed in PBE0-D3(BJ), which also gave the harmonic vibrations. That used x2c-TZVPPall on C and H, and the energies' basis on other atoms.", "energies": "Single points on those structures, each with a search for lower electronic states, in x2c-TZVPPall (quadruple zeta from K on) with added diffuse functions, and with no counterpoise correction. Open shells are unrestricted, and so is a singlet where that lowers it. Each species has the spin that is lowest in ωB97M-V, which is the main method. ωB97M(2) is a double hybrid.", "CCSD(T)": "On restricted Hartree–Fock orbitals, in x2c-TZVPPall, plus MP2's change on going to x2c-QZVPPall with added diffuse functions. Hf to Hg instead have cc-pwCVTZ-PP and cc-pwCVQZ-PP, with core potentials. The valence is correlated, with any shells just under it, and the rest is frozen. It isn't extrapolated to a complete basis.", "ωB97M-V in PySCF": "A repeat in a second code, PySCF, on the same structures, in def2-TZVPPD, which has core potentials beyond Kr and otherwise no relativity.", "thermal_terms": "An ideal gas at 1 bar, of rigid rotors with PBE0-D3(BJ)'s unscaled harmonic vibrations. The entropy of modes under about 100 cm⁻¹ is damped by Grimme's formula. Only one conformer counts, so entropies and free energies of floppy molecules are rough. All the methods share these terms, and the spin–orbit shift.", "charges_and_bond_orders": "Intrinsic charges and spin populations come from our DFT code's own form of intrinsic atomic orbitals, and bond orders are Wiberg–Mayer indices in similar orbitals.", "spin_orbit_coupling": "Its shift is that of self-consistent two-component PBE0, in a triple-zeta basis with spin–orbit core potentials on heavy atoms. A light degenerate radical has its first-order lowering instead, and a free F, Cl or Br atom has its hydride's shift plus that lowering (an atom's from our DFT code's built-in PBE atom)."}, "check_against_measurements": "This reaction counts as unchecked, as the check had too few cases like it. On 36 measured main-group bond enthalpies (nearly all to H, halogens or alkyls, and none of them to Ga or In), ωB97M-V is off by a mean of 10 kJ/mol (3.1%), and passes the marks that were set beforehand.", "check_of_the_search": "Of 139 random reactions that were searched again, with 2.5 times the effort and other random starts, 0 of 263 species and 2 of 32 saddles came out over 4 kJ/mol lower. The largest fall in a barrier was 41 kJ/mol (13%). The reaction enthalpies moved by a mean of 0.1 kJ/mol (0.04%). That leaves out 1 whose repeat hadn't ended.", "products_less_reactants": {"enthalpy_at_298_K_kJ_per_mol": {"ωB97M-V": 265.4, "PBE0-D3(BJ)": 249.6, "r²SCAN-D4": 239.4, "ωB97M(2)": 272.8, "CCSD(T)": 270.2, "ωB97M-V in PySCF": 263.7}, "agreement": "The 6 values agree on its sign. They span 33 kJ/mol, or 13% of ωB97M-V's.", "its_parts_kJ_per_mol": {"ωB97M-V electronic energy": 276.3, "spin–orbit shift": 0.1, "PBE0-D3(BJ) zero-point energy": -11.6, "heating to 298 K": 0.7}, "PBE0-D3(BJ)_entropy_at_298_K_J_per_mol_K": 185, "ωB97M-V_Gibbs_energy_at_1_bar_kJ_per_mol": {"298 K": 210, "500 K": 170, "700 K": 130}, "D3(BJ)_dispersion's_part_of_PBE0's_value_kJ_per_mol": 12.5}, "the_broken_bond_in_PBE0-D3(BJ)": {"ligand": "NHiPr", "distances_Å": {"In–N": 2.005}, "bond_order": 0.95, "relaxed_force_constant_N_per_m": 252, "ligand's_intrinsic_charge_e": -0.27, "ligand's_Bader_charge_e": -0.43, "electronic_energy_to_part_the_unrelaxed_fragments_kJ_per_mol": 267, "their_relaxation_afterwards_kJ_per_mol": {"the rest": -2, "the ligand": -6}}, "ceilings_on_the_rate": {"method": "A rough ceiling, as no path was searched: the equilibrium constant, times the rate at which the two products would rejoin if every collision of hard spheres 5 Å across did so, and at most kT/h. A barrier to rejoining, a change of spin or the need to line up makes the real rate lower, perhaps by powers of ten. It's the forward rate alone, in the high-pressure limit, so a small molecule at a reactor's pressure can be far slower, and a surface far faster. The rates aren't checked against measurements, and an error of 10 kJ/mol changes one 8-fold at 300 °C. The methods share their entropies, whose error can be tenfold too, and isn't in the spread.", "200 °C": {"log10_of_the_rate_per_s": {"ωB97M-V": -9.6, "PBE0-D3(BJ)": -7.8, "r²SCAN-D4": -6.7, "ωB97M(2)": -10.4, "CCSD(T)": -10.1}, "spread_across_methods_in_powers_of_ten": 3.7, "in_ωB97M-V": {"set_by": "the products' parting", "ΔH_kJ_per_mol": 264, "log10_of_the_prefactor_of_exp(−ΔH/RT)_per_s": 19.5}}, "300 °C": {"log10_of_the_rate_per_s": {"ωB97M-V": -4.4, "PBE0-D3(BJ)": -3.0, "r²SCAN-D4": -2.1, "ωB97M(2)": -5.1, "CCSD(T)": -4.9}, "spread_across_methods_in_powers_of_ten": 3.0, "in_ωB97M-V": {"set_by": "the products' parting", "ΔH_kJ_per_mol": 263, "log10_of_the_prefactor_of_exp(−ΔH/RT)_per_s": 19.5}}, "400 °C": {"log10_of_the_rate_per_s": {"ωB97M-V": -0.8, "PBE0-D3(BJ)": 0.4, "r²SCAN-D4": 1.2, "ωB97M(2)": -1.4, "CCSD(T)": -1.2}, "spread_across_methods_in_powers_of_ten": 2.6, "in_ωB97M-V": {"set_by": "the products' parting", "ΔH_kJ_per_mol": 261, "log10_of_the_prefactor_of_exp(−ΔH/RT)_per_s": 19.5}}}, "species": [{"species": "InCl2(NHiPr)", "name": "dichloro(isopropylamido)indium", "formula": "C3H8Cl2InN", "spin": "singlet", "starts_relaxed": {"by the learned potential": 32, "by DFT, until clearly higher": 3}, "in_PBE0-D3(BJ)": {"bonds_to_the_centre": [{"ligand": "Cl", "count": 2, "distances_Å": {"In–Cl": 2.313}, "bond_order": 0.89, "relaxed_force_constant_N_per_m": 210, "ligand's_intrinsic_charge_e": -0.37}, {"ligand": "NHiPr", "count": 1, "distances_Å": {"In–N": 2.005}, "bond_order": 0.95, "relaxed_force_constant_N_per_m": 252, "ligand's_intrinsic_charge_e": -0.27}], "angles_degrees": {"Cl–In–Cl": [115], "Cl–In–N": [117, 128]}, "centre's_charge_e": {"intrinsic": 1.01, "Bader": 1.6}, "dipole_moment_D": 3.66, "highest_filled_level_eV": -7.29, "orbital_gap_eV": 5.32, "zero_point_energy_kJ_per_mol": 294.7, "entropy_at_298_K_J_per_mol_K": 438, "strongest_harmonic_infrared_bands_[cm⁻¹,km/mol]": [[373, 72], [461, 62], [1208, 56], [1302, 41], [3119, 54]], "atoms_Å": "In 0.000 0.000 0.000; Cl 0.681 -0.540 2.144; Cl -2.023 1.125 -0.130; C 3.195 -0.920 -0.831; C 2.130 -1.158 -1.884; C 1.681 -2.612 -1.897; N 1.033 -0.216 -1.704; H 3.538 0.114 -0.854; H 2.808 -1.132 0.171; H 4.052 -1.575 -0.992; H 2.569 -0.929 -2.864; H 2.513 -3.286 -2.116; H 0.904 -2.777 -2.646; H 1.275 -2.889 -0.918; H 0.425 -0.181 -2.512"}}, {"species": "InCl2", "name": "indium dichloride", "formula": "Cl2In", "spin": "doublet", "⟨S²⟩_in_ωB97M-V": 0.755, "starts_relaxed": {"by the learned potential": 8, "by DFT, until clearly higher": 3}, "in_PBE0-D3(BJ)": {"bonds_to_the_centre": [{"ligand": "Cl", "count": 2, "distances_Å": {"In–Cl": 2.352}, "bond_order": 0.95, "relaxed_force_constant_N_per_m": 178, "ligand's_intrinsic_charge_e": -0.36}], "angles_degrees": {"Cl–In–Cl": [119]}, "centre's_charge_e": {"intrinsic": 0.72, "Bader": 1.12}, "centre's_intrinsic_spin_population": 0.67, "dipole_moment_D": 2.57, "highest_filled_level_eV": -7.11, "orbital_gap_eV": 2.65, "zero_point_energy_kJ_per_mol": 4.5, "entropy_at_298_K_J_per_mol_K": 312, "strongest_harmonic_infrared_bands_[cm⁻¹,km/mol]": [[320, 19], [349, 82]], "atoms_Å": "In 0.000 0.000 0.000; Cl -2.211 -0.617 0.513; Cl 1.285 -1.389 -1.397"}}, {"species": "NHiPr", "name": "isopropylaminyl radical", "formula": "C3H8N", "smiles": "CC(C)[NH]", "spin": "doublet", "⟨S²⟩_in_ωB97M-V": 0.754}], "run_times": ["search over shapes, conformers and spins, with the learned potential OrbMol-v2, 3 runs (3 to 15 atoms): 12 to 112 s each on 4 vCPUs (AMD EPYC).", "PBE0-D3(BJ) relaxations and vibrations, in our DFT code (15 atoms): 273 s on 8 vCPUs (AMD EPYC).", "single points in four functionals, with PBE0's charges and bond orders, in our DFT code (15 atoms): 95 s on 8 vCPUs (AMD EPYC).", "PBE0-D3(BJ) relaxations and vibrations, in our DFT code, 2 runs (3 to 12 atoms): 43 to 102 s each on 4 vCPUs (AMD EPYC).", "single points in four functionals, with PBE0's charges and bond orders, in our DFT code, 2 runs (3 to 12 atoms): 43 to 61 s each on 4 vCPUs (AMD EPYC).", "PBE0 single points without and with spin–orbit coupling, in our DFT code, 3 runs (3 to 15 atoms): 23 to 42 s each on 4 vCPUs (AMD EPYC).", "CCSD(T) in a triple-zeta basis, and MP2 in a quadruple-zeta one, in our DFT code (15 atoms): 289 s on 16 vCPUs (AMD EPYC).", "CCSD(T) in a triple-zeta basis, and MP2 in a quadruple-zeta one, in our DFT code, 2 runs (3 to 12 atoms): 14 to 126 s each on 8 vCPUs (AMD EPYC).", "PBE0-D3(BJ) single points of the two unrelaxed fragments, in our DFT code (3 atoms): 12 s on 4 vCPUs (AMD EPYC)."]}